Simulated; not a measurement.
{"formula": "CsTlPu2Cl8", "space_group": "P2/m", "property": "magnetic ordering temperature, exchange couplings and magnons", "method": {"name": "r²SCAN+U (U = 1 eV on Pu) fit to collinear orders' energies, with a classical Monte Carlo", "program": "The DFT code and UppASD 6.0.2", "known_error": "Our tests had too few crystals with such spins to give its error."}, "notes": ["The couplings are from the energies of collinear orders, with the relaxed crystal held. 16 runs were made, in cells of up to 24 atoms. The k-meshes have 12 to 24 points.", "The Curie–Weiss temperature is much rougher than an ordering temperature, and can have the wrong sign where couplings compete.", "With the same couplings, quantum spins S would have mean-field and Curie–Weiss temperatures (S + 1)/S times as large as these classical ones.", "With a U the couplings and magnons may still be too strong. Classical spins order too low, which can hide that in the temperature.", "The remaining notes are on the crystal's structure and ground state.", "With spin–orbit coupling a gap in r²SCAN+U is usually too narrow, so it needn't be nearer the real one than the gap without.", "r²SCAN+U can choose the wrong magnetic order, or give one to a crystal that really has none."], "caution": "Some of these results are doubtful; see the notes after them.", "structure": {"cell": {"a": 6.358, "b": 8.679, "c": 7.859, "beta": 90.12}, "sites": [["Cs", "1a", 0, 0, 0], ["Tl", "1b", 0, 0.5, 0], ["Pu", "2l", 0.5, 0.2537, 0.5], ["Cl", "2m", 0.2665, 0, 0.6122], ["Cl", "2n", 0.262, 0.5, 0.6233], ["Cl", "4o", 0.2861, 0.2653, 0.2082]], "relaxed_in": "r²SCAN+U (U = 1 eV on Pu)", "starting_structure": "a calculated one from the Alexandria database"}, "values": {"neel_temperature_K": null}, "ground_state": {"method": "r²SCAN+U", "program": "dft", "energy_above_hull_meV_per_atom": 74, "magnetic_order": "antiferromagnetic"}, "notes_on_the_results": {"notes": ["Because of the f moments of Pu, none of the figures below is given as a value.", "They are fitted to E = −Σ J e·e over pairs of unit vectors, so a positive J favours parallel spins. There are 7 couplings, out to 8.7 Å, which take in those of longer bonds. Of the couplings, 4 are too small to tell from none, and taken as none. The fit misses the energies by 0.02 meV per spin, where those energies span 0.77 meV per spin. The spins are Pu 5.0 μB, by the orders' net moments. Spin–orbit coupling is left out, and the functional describes the f moments of Pu badly, so what follows may be far from the truth.", "The chief couplings in meV, each with the first atom's number of such neighbours and how their spins lie: Pu–Pu −0.42 (1 at 4.28 Å, opposed), −0.30 (1 at 4.40 Å, opposed), +0.02 (2 at 7.66 Å, parallel).", "All of one atom's couplings add up to: Pu +0.75 meV. In such a sum each counts as positive where it favours this order. In the model, parallel spins lie 0.72 meV per spin above this order, with the structure held.", "In the model this order is stable against every small turn, so no spiral, canting or other order lies lower.", "In a classical Monte Carlo (UppASD) it orders at 0.54 K, against 2.9 K in mean field. In one direction its order has next to no stiffness, since its layers or chains are hardly coupled or since couplings cancel, and a lone layer or chain of such spins never quite orders. So the Monte Carlo's figure is only an estimate: the temperature at which the order spreads across the finite sample that was simulated, or across one of its layers. Whether and where the real crystal orders would depend on its anisotropy and on quantum fluctuations, which are left out. The Curie–Weiss temperature is −2.7 K for these classical spins.", "Magnons, by UppASD's linear spin-wave theory without anisotropy: their band is 0.31 meV wide, and long waves travel at 0.19 km/s in the fastest direction. The long waves' speed in the slowest direction couldn't be settled.", "The remaining notes are on the crystal's structure and ground state.", "The ground state's moments on plutonium are the spins alone, without the orbital moments that spin–orbit coupling brings. The real moments on plutonium, and their order, may be quite different, or they may vanish."]}, "run_times": {"this_property": ["r²SCAN+U single point, 14 runs (24 atoms, spin-polarised): from 18 s (12 k-points) to 1.8 min (16 k-points) on 16 vCPUs (Intel Xeon), summing to 13 min.", "r²SCAN+U single point, 2 runs (12 atoms, 24 k-points, spin-polarised): 44 to 60 s each on 4 vCPUs (Intel Xeon).", "UppASD, classical Heisenberg Monte Carlo temperature scan with the model's ground state and spin waves (4 spins and 8 couplings per cell, supercells of some thousands of spins): 32 s on 16 vCPUs (AMD EPYC).", "Together these used 3.7 vCPU-hours."]}}